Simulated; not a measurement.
{"formula": "SrMg2Pd", "space_group": "Cmcm", "property": "Bader charges", "method": {"name": "r²SCAN, with Bader's analysis of the density", "program": "our DFT code", "known_error": "In our tests on over 100 crystals, our DFT code's and VASP's mean charges of an element differed by 0.01 e in the median, and by about 0.3 e at most, in perchlorates, where our DFT code's match a calculation with all the electrons."}, "notes": ["A Bader charge is not an oxidation state: in a salt it's usually smaller, and in an alloy it also counts how the atoms share the space.", "Our own script averages the atoms' charges, and gives any maximum of the density on a bond between two like atoms of a non-metal or metalloid to those atoms.", "Electrons between the atoms, as in an electride, count as an atom's unless the density has a maximum there."], "values": {"mean_charges_e": {"Sr": 1.26, "Mg": 0.94, "Pd": -3.14}, "mean_basin_volumes_Å3": {"Sr": 22.4, "Mg": 15.6, "Pd": 48.1}}, "structure": {"cell": {"a": 4.402, "b": 11.278, "c": 8.187}, "sites": [["Sr", "4c", 0, 0.0519, 0.25], ["Mg", "8f", 0, 0.3323, 0.0607], ["Pd", "4c", 0, 0.7711, 0.25]], "relaxed_in": "r²SCAN", "starting_structure": "a calculated one from the Materials Project"}, "ground_state": {"method": "r²SCAN", "program": "our DFT code", "energy_above_hull_meV_per_atom": 0, "magnetic_order": "none"}, "run_times": {"this_property": ["Our DFT code, r²SCAN single point with Bader charges (8 atoms, 480 k-points): 13 s on 4 vCPUs (AMD EPYC)."]}}